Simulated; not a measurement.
{"material": "amorphous Sn₇₂Al₂₈ oxide", "nominal_atomic_percent": {"Al": 9.79, "O": 65.03, "Sn": 25.17}, "how_its_cells_were_made": "The learned potential PET-MAD-S 1.6 cooled 6 melts of about 102 atoms (starting temperature 3300 to 3900 K) at 73 to 86 K/ps, with its pressure corrected to DFT's, to 45% of their starting temperature, and then to 300 K in a few ps. VASP, in r²SCAN+rVV10 without spin, then relaxed each glass's atoms and volume at 0 K. Springs kept the hot anions from pairing. So fast a quench leaves more disorder than a real glass has, and the composition may really crystallise or unmix.", "cell": "Number 5 of 6. One cell's values scatter about the glass's.", "atoms_in_the_cell": {"Al": 10, "O": 65, "Sn": 25}, "structure": {"method": "A learned potential's quench, last relaxed in r²SCAN+rVV10 by our DFT code.", "cubic_cell_side_angstrom": 10.52, "positions_angstrom": {"Al": [[6.71, 0.94, 0.61], [3.9, 2.89, 10.45], [9.77, 0.92, 0.41], [1.36, 7.84, 3.36], [5.02, 9.81, 6.07], [1.41, 6.3, 9.23], [9.17, 6.97, 3.22], [10.21, 10.33, 8.02], [3.9, 7.39, 8.4], [0.9, 8.17, 6.66]], "O": [[10.33, 6.45, 6.46], [4.86, 6.76, 4.24], [7.83, 7.55, 7.45], [2.19, 2.86, 0.51], [9.86, 9.15, 6.6], [3.61, 10.26, 4.82], [0.06, 1.46, 1.95], [7.17, 5.22, 6.17], [3.05, 4.28, 2.69], [6.65, 9.81, 7.1], [0.45, 3.36, 4.45], [3.09, 6.74, 9.96], [9.54, 9.89, 1.25], [3.68, 9.0, 9.26], [10.17, 8.46, 3.51], [5.62, 7.14, 9.05], [4.08, 5.79, 7.42], [1.77, 4.51, 8.39], [9.33, 3.83, 7.07], [7.48, 7.77, 0.08], [1.68, 9.59, 2.71], [1.27, 5.34, 0.33], [2.43, 7.3, 2.01], [4.14, 0.39, 7.25], [6.25, 4.17, 3.59], [1.96, 7.25, 7.76], [4.81, 4.13, 5.63], [9.95, 6.28, 9.21], [3.33, 2.36, 8.81], [2.33, 5.16, 5.5], [4.97, 1.42, 2.74], [8.19, 1.46, 10.25], [0.51, 6.24, 3.43], [4.32, 9.03, 1.87], [9.13, 1.17, 7.39], [4.56, 4.48, 0.02], [5.23, 1.79, 0.02], [1.09, 2.12, 7.17], [8.27, 7.36, 4.9], [6.82, 10.12, 1.86], [0.33, 0.85, 9.52], [6.19, 9.51, 4.67], [3.06, 2.47, 5.69], [0.95, 8.19, 10.12], [4.39, 8.25, 6.76], [9.6, 6.81, 1.43], [10.03, 3.91, 2.0], [7.51, 1.9, 2.16], [9.94, 3.35, 9.77], [1.89, 7.9, 5.11], [2.99, 0.21, 0.52], [7.61, 4.81, 8.96], [8.71, 5.27, 3.85], [7.34, 7.15, 2.73], [7.75, 4.7, 0.97], [1.41, 9.88, 7.39], [6.6, 2.55, 7.76], [8.3, 2.68, 4.76], [8.57, 0.02, 4.32], [9.0, 9.44, 9.1], [0.57, 0.7, 4.93], [6.1, 10.15, 9.87], [5.2, 6.51, 1.27], [2.55, 1.84, 3.28], [5.78, 1.72, 5.07]], "Sn": [[4.27, 0.37, 9.26], [2.34, 0.66, 6.16], [1.25, 2.67, 9.14], [3.43, 0.11, 2.74], [6.14, 8.26, 1.68], [9.99, 2.18, 5.83], [2.68, 8.7, 0.47], [6.97, 8.71, 8.79], [8.34, 2.72, 8.63], [10.31, 10.39, 3.2], [6.76, 0.66, 3.63], [6.3, 5.65, 10.3], [8.09, 3.68, 2.79], [3.54, 6.8, 5.69], [3.19, 4.02, 7.0], [6.67, 3.29, 5.94], [3.23, 5.66, 1.17], [6.71, 6.09, 4.38], [4.26, 2.94, 4.02], [8.03, 9.06, 5.79], [9.76, 5.08, 0.4], [0.37, 5.23, 5.04], [8.69, 5.8, 7.49], [9.56, 8.26, 0.09], [1.29, 3.07, 2.39]]}}, "density": {"method": "The volume that VASP's r²SCAN+rVV10 gave after the learned potential's quench.", "known_error": "It was 4% from the measured density (root mean square) in 45 oxide glasses and dense films.", "g_per_cm3": 6.1}, "thermal_conductivity": {"method": "Calculated by the harmonic theory of Allen and Feldman, in r²SCAN+rVV10 without spin, by our plane-wave PAW DFT code. That relaxed the cell's atoms again at its volume, to 0.003 eV/Å, and found its force constants by perturbation theory, at 500 eV and Γ. They were interpolated to 4×4×4 wavevectors, with the long-ranged forces of the Born charges. A mode's diffusivity sums its couplings to the others by the heat flux, and we gave that sum's delta function a Gaussian's standard deviation of 1.2 meV, which is four spacings of the lower half of the modes. The modes have Bose–Einstein statistics, and the structure is frozen at every temperature. Anharmonicity, the long free paths of sound waves, any electrons' heat and a film's interfaces are left out.", "known_error": "It usually reads low, and it failed its check on films. For about 55 bulk oxide glasses at room temperature, it gave a median 0.8 of the measured value, and 0.65 to 1.1 for eight in ten. About a quarter of those were measured as diffusivities, which we multiplied by our own heat capacities. For 19 oxide and nitride films the median was 0.8 too, but that range was 0.5 to 1.6, and it predicted the changes between one laboratory's films no better than assuming none. In–Zn and In–Ga–Zn oxides read 0.45 to 0.75, and no oxide of Hf or Zr could be checked. Other temperatures are nearly unchecked, and the cold values can be much lower still, as Si₃N₄'s was at 100 K.", "at_300_k_w_per_m_k": 0.896, "along_x_y_and_z_at_300_k_w_per_m_k": [0.925, 0.897, 0.865], "by_temperature_w_per_m_k": {"100 K": 0.414, "150 K": 0.592, "200 K": 0.727, "250 K": 0.825, "300 K": 0.896, "400 K": 0.984, "500 K": 1.03, "600 K": 1.06}}, "dielectric_response": {"method": "Perturbation theory in r²SCAN+rVV10 by our DFT code, on a shifted 2×2×2 mesh, with the ions' part from the harmonic modes at Γ. One soft mode can dominate that part in a cell.", "known_error": "These weren't themselves checked against measurements. In 356 oxide cells both constants were a median 2% above those of a method in VASP, whose static constant erred by about 25% against measured oxides. That one was 1.6 to 1.8 times too high for five of nine films with much La or Zr, and only 0.4 to 0.6 of the four highest measured constants, those of Nb₂O₅, SrTa₂O₆, LaLuO₃ and a bismuth borate.", "electronic_dielectric_constant": 4.07, "static_dielectric_constant": 14.9, "mean_born_charges_e": {"Al": 3.08, "O": -2.05, "Sn": 4.11}}, "run_times": ["r²SCAN+rVV10 relaxation, perturbation theory with a field and Allen–Feldman sums in our DFT code (100 atoms): 510 s on 16 vCPUs (AMD EPYC)."]}